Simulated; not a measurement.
{"formula": "CaNb2O6", "space_group": "Pbcn", "property": "relaxed structure and ground state", "method": {"name": "MS2", "program": "VASP 6.6.1", "in_general": "The crystal is relaxed with density functional theory in VASP, a plane-wave PAW code, using MS2, a meta-GGA functional, with spin. DFT starts from a learned potential's guess (PET-MAD or PET-OMat) where that lies near the starting structure, and from the starting structure too where the guess goes far. A few collinear magnetic orders are tried wherever a moment survives, and the relaxation keeps the starting symmetry unless such an order lowers it. All this is at 0 K, for perfectly ordered crystals, without zero-point energy, spin–orbit coupling, a Hubbard U or long-range dispersion forces. VASP gives the energies, forces and stresses, and our own optimiser moves the atoms and the cell, with the stress corrected for the finite cutoff. In our tests, runs on one structure settled in states up to 0.17 eV per atom apart, and volumes were up to 8% too small."}, "values": {"volume_Å3_per_atom": 12.56, "density_g_per_cm3": 4.73, "formation_energy_eV_per_atom": -2.944, "band_gap_eV": 4.05, "least_direct_gap_eV": 4.14, "magnetic_order": "none"}, "structure": {"cell": {"a": 15.013, "b": 5.782, "c": 5.207}, "sites": [["Ca", "4c", 0, 0.2235, 0.25], ["Nb", "8d", 0.1653, 0.3134, 0.7001], ["O", "8d", 0.0885, 0.0978, 0.5953], ["O", "8d", 0.0996, 0.4312, 0.9899], ["O", "8d", 0.2428, 0.3604, 0.3759]], "relaxed_in": "MS2", "starting_structure": "a measured one from the Crystallography Open Database", "before_relaxation": {"space_group": "Pbcn", "cell": {"a": 14.926, "b": 5.752, "c": 5.204}, "sites": [["Ca", "4c", 0, 0.2244, 0.25], ["Nb", "8d", 0.1653, 0.3166, 0.7013], ["O", "8d", 0.0893, 0.0997, 0.596], ["O", "8d", 0.1003, 0.428, 0.9944], ["O", "8d", 0.2424, 0.3649, 0.3734]]}}, "measured": ["Measured at an unlisted temperature: a = 14.926 Å, b = 5.752 Å and c = 5.204 Å (Cummings and Simonsen, American Mineralogist 55, 90, 1970; COD 9000191). The relaxed volume is 1.2% larger. In the measured cell, the relaxed fractional coordinates put every atom within 0.04 Å of its measured place."], "notes_on_the_results": {"notes": ["Relaxed CaNb₂O₆: space group Pbcn, 36 atoms in the primitive cell, 12.56 Å³ per atom, 4.73 g/cm³", "Neighbours: Ca has 8 O (4 at 2.35, 2 at 2.42 and 2 at 2.79 Å). Nb has 6 O (5 at 1.78 to 2.09 and 1 at 2.40 Å) [NbO₆ octahedron, uneven bonds, angles 71 to 104°]. O1 has 1 Nb at 1.78 Å and 2 Ca at 2.35 and 2.42 Å. O2 has 2 Nb at 1.93 and 2.09 Å (115° apart) and 2 Ca at 2.35 and 2.79 Å. O3 has 3 Nb (1 at 1.94, 1 at 2.07 and 1 at 2.40 Å, the nearest two 136° apart). The shortest Nb–Nb distance is 3.38 Å, Ca–Nb 3.45 Å and Ca–Ca 3.67 Å.", "Formation energy: −2.944 eV per atom, from fcc Ca (space group Fm-3m), bcc Nb (space group Im-3m) and O₂ molecules.", "Magnetism: no moments survive from a start with parallel spins.", "Band gap (MS2): 4.05 eV, indirect, from a point near k = (0, 0, 0.32) to Γ. The least direct gap is 4.14 eV, at Γ. Here k is in the reciprocal axes of the conventional cell."]}, "run_times": {"this_calculation": ["VASP, MS2 single point (36 atoms, 12 k-points, spin-polarised, light settings): 14 min on 4 vCPUs (Intel Xeon).", "VASP, MS2 single point (36 atoms, 50 k-points): 6.8 min on 16 vCPUs (Intel Xeon).", "The learned potential PET-OMat, finite-difference Hessian to precondition DFT's relaxation (36 atoms): 17 s on 4 vCPUs (AMD EPYC).", "VASP, MS2 relaxation (36 atoms, 12 k-points, 4 steps): 7.7 min on 16 vCPUs (Intel Xeon).", "VASP, MS2 single point with band energies (36 atoms, 24 k-points, bands at 59 k-points): 27 min on 16 vCPUs (AMD EPYC).", "Together these used 12 vCPU-hours."]}}